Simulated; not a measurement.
{"formula": "Sc2NiAu", "space_group": "Fm-3m", "property": "plasma frequency and Fermi velocity", "method": {"name": "r²SCAN", "program": "The DFT code and BoltzTraP2 26.3.1", "known_error": "In our tests on 28 metals, its plasma frequencies missed the measured ones by 13% in the median and were mostly too high, most of all in the magnets Fe and FeSn, at 1.7 and 2.6 times the measured."}, "notes": ["BoltzTraP2 interpolated the bands from 256 irreducible k-points. The sums over the Fermi surface are at 300 K, without spin–orbit coupling. The plasma frequency is Drude's, unscreened. All electrons are taken to have one mean free path λ, which isn't calculated. Correlations that make electrons heavier are left out."], "structure": {"cell": {"a": 6.556}, "sites": [["Sc", "8c", 0.25, 0.25, 0.25], ["Ni", "4a", 0, 0, 0], ["Au", "4b", 0.5, 0.5, 0.5]], "relaxed_in": "r²SCAN", "starting_structure": "a calculated one from the Alexandria database"}, "values": {"plasma_frequency_eV": 6.14, "rms_fermi_velocity_1e5_m_per_s": 6.03, "resistivity_times_mean_free_path_1e-16_ohm_m2": 8.18}, "ground_state": {"method": "r²SCAN", "program": "dft", "energy_above_hull_meV_per_atom": 45, "magnetic_order": "none"}, "notes_on_the_results": {"notes": ["On their own k-mesh, these sums have 0.70 states per eV and atom at the Fermi level."]}, "run_times": {"this_property": ["r²SCAN single point with band energies, 5 runs (4 atoms, 9×9×9 k-mesh): from 6 s (bands at 45 k-points) to 18 s (bands at 256 k-points) on 4 vCPUs (Intel Xeon), summing to 61 s.", "BoltzTraP2, band interpolation and Boltzmann transport, 3 runs (4 atoms, 4 bands): from 8 s (45 irreducible k-points) to 11 s (256 irreducible k-points) on 4 vCPUs (AMD EPYC), summing to 27 s.", "Together these used 5.9 vCPU-minutes."]}}